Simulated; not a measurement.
{"formula": "Zr2Nb2Ru", "space_group": "I4/mmm", "property": "plasma frequency and Fermi velocity", "method": {"name": "r²SCAN", "program": "The DFT code and BoltzTraP2 26.3.1", "known_error": "In our tests on 28 metals, its plasma frequencies missed the measured ones by 13% in the median and were mostly too high, most of all in the magnets Fe and FeSn, at 1.7 and 2.6 times the measured."}, "notes": ["BoltzTraP2 interpolated the bands from 218 irreducible k-points. The sums over the Fermi surface are at 300 K, without spin–orbit coupling. The plasma frequency is Drude's, unscreened. All electrons are taken to have one mean free path λ, which isn't calculated. Correlations that make electrons heavier are left out."], "values": {"plasma_frequency_eV": 4.65, "rms_fermi_velocity_1e5_m_per_s": 4.09, "resistivity_times_mean_free_path_1e-16_ohm_m2": 9.87, "lowest_plasma_frequency_eV": 2.53, "highest_plasma_frequency_eV": 5.4, "resistivity_times_mean_free_path_along_best_axis_1e-16_ohm_m2": 7.44, "resistivity_times_mean_free_path_along_worst_axis_1e-16_ohm_m2": 28.7}, "structure": {"cell": {"a": 3.318, "c": 16.901}, "sites": [["Zr", "4e", 0, 0, 0.405], ["Nb", "4e", 0, 0, 0.2064], ["Ru", "2a", 0, 0, 0]], "relaxed_in": "r²SCAN", "starting_structure": "a calculated one from the Alexandria database"}, "ground_state": {"method": "r²SCAN", "program": "dft", "energy_above_hull_meV_per_atom": 29, "magnetic_order": "none"}, "notes_on_the_results": {"notes": ["The plasma frequency is 5.40 eV in the ab plane and 2.53 along c, with a root mean square of 4.65. On their own k-mesh, these sums have 0.92 states per eV and atom at the Fermi level.", "The resistivity times λ is 7.44 × 10⁻¹⁶ Ω m² in the ab plane and 28.7 along c, with a harmonic mean of 9.87."]}, "run_times": {"this_property": ["r²SCAN single point with band energies, 3 runs (5 atoms, 576 k-points): from 11 s (bands at 87 k-points) to 19 s (bands at 320 k-points) on 4 vCPUs (AMD EPYC), summing to 43 s.", "BoltzTraP2, band interpolation and Boltzmann transport, 2 runs (5 atoms, 5 bands): 5 s (218 irreducible k-points) and 6 s (87 irreducible k-points) on 4 vCPUs (Intel Xeon).", "Together these used 3.6 vCPU-minutes."]}}